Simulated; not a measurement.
{"formula": "Na2Mn2O3", "space_group": "P4_32_12", "property": "magnetic ordering temperature, exchange couplings and magnons", "method": {"name": "r²SCAN linear response, with a classical Monte Carlo", "program": "The DFT code and UppASD 6.0.2"}, "notes": ["These values belong to the calculated collinear order, which may well not be the real one, and another order would have others.", "The spins are turned slightly, with all the electrons free to relax, and the energy is mapped on E = −Σ J e·e over pairs of unit vectors, so a positive J favours parallel spins.", "The response leaves out the U with which the crystal was relaxed.", "The model leaves out anisotropy, which can hold a collinear order against a small gain.", "The Curie–Weiss temperature is much rougher than an ordering temperature, and can have the wrong sign where couplings compete.", "A coupling's neighbours are the number of such pairs that an atom of its first site has, on average.", "With the same couplings, quantum spins S would have mean-field and Curie–Weiss temperatures (S + 1)/S times as large as these classical ones.", "The remaining notes are on the crystal's structure and ground state.", "In our tests on oxides of divalent Mn or Ni, the gap in r²SCAN with a U was mostly too narrow, by up to 1.8 eV.", "r²SCAN+U can choose the wrong magnetic order, or give one to a crystal that really has none."], "caution": "Some of these results are doubtful; see the notes after them.", "structure": {"cell": {"a": 6.384, "c": 9.256}, "sites": [["Na", "8b", 0.0208, 0.2373, 0.3637], ["Mn", "8b", 0.0402, 0.2582, 0.8862], ["O", "4a", 0.688, 0.688, 0], ["O", "8b", 0.0047, 0.2557, 0.1077]], "relaxed_in": "r²SCAN+U (U = 1.7 eV on Mn)", "starting_structure": "a measured one from the Crystallography Open Database"}, "values": {"neel_temperature_K": null, "mean_field_temperature_K": null, "curie_weiss_temperature_K": -815, "model_keeps_the_order": false, "magnon_bandwidth_meV": null, "mean_spins_with_what_they_induce_μB": {"Mn": 4.85}, "chief_couplings": [{"pair": "Mn–Mn", "distance_Å": 2.88, "neighbours": 1, "spins": "opposed", "J_meV": -53.7}, {"pair": "Mn–Mn", "distance_Å": 3.2, "neighbours": 2, "spins": "opposed", "J_meV": -42.9}, {"pair": "Mn–Mn", "distance_Å": 3.69, "neighbours": 1, "spins": "opposed", "J_meV": -33.0}, {"pair": "Mn–Mn", "distance_Å": 4.17, "neighbours": 2, "spins": "parallel", "J_meV": -21.4}]}, "ground_state": {"method": "r²SCAN+U", "program": "dft", "energy_above_hull_meV_per_atom": 0, "magnetic_order": "antiferromagnetic"}, "notes_on_the_results": {"notes": ["In this calculation it is an insulator.", "All of one atom's couplings add up to: Mn +129 meV. In such a sum each counts as positive where it favours this order. The model fades them out between 7 and 14 Å, and each sum is of the faded ones, though the chief couplings are given whole. In the model, parallel spins lie 170 meV per spin above this order, with the structure held.", "Cooled in UppASD, the model ends in a spiral or canted state, 1.8 meV per spin below this order. That gain is 2.7% of the cooled state's energy. In that state the Mn–Mn pairs at 3.20 Å that are opposed in this order have a mean cosine of −0.82, and the Mn–Mn pairs at 4.17 Å that are parallel in this order have a mean cosine of +0.26.", "In a classical Monte Carlo (UppASD) the cooled state orders at 168 K, against 513 K in mean field. Since that state isn't the collinear order that was calculated, neither of its temperatures is given as a value. Couplings from small turns may not hold so far from the calculated order, so they suggest only that turning some spins would lower it.", "The response is on a k-mesh of 72 points, with a smearing of 0.05 eV.", "For Cr, Mn, Fe and Ni, r²SCAN's couplings are usually too strong (judging by Alaei et al., arXiv:2504.15764). Classical spins order too low, which partly hides that in the temperature.", "The remaining notes are on the crystal's structure and ground state.", "Learned potentials relaxed some other structures of this formula and put them higher, and DFT didn't calculate them, so one may still be lower.", "The lowest calculated mixture of competing phases rests on the fitted energy of Mn, with which that metal's compounds are usually off by 0.1 eV for each of its atoms, and seldom by over 0.3. Alloys and other metal-rich compounds of Mn are left out in r²SCAN+U, and one of them might lower the mixture."]}, "run_times": {"this_property": ["r²SCAN single point (28 atoms, 36 k-points, spin-polarised, light settings): 33 s on 4 vCPUs (AMD EPYC).", "r²SCAN single point with exchange couplings (28 atoms, 72 k-points, spin-polarised): 13 min on 16 vCPUs (Intel Xeon).", "UppASD, classical Heisenberg Monte Carlo temperature scan with the model's ground state (8 spins and 1,008 couplings per cell, supercells of some thousands of spins): 2.7 min on 2 vCPUs (AMD EPYC).", "Together these used 3.5 vCPU-hours."]}}